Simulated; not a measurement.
{"formula": "ZrVB4", "space_group": "Pbam", "property": "magnetic ground state among collinear orders", "method": {"name": "r²SCAN", "program": "dft", "known_error": "On metals of V to Ni other than oxides and halides in our tests, it told rightly whether a magnet has a net moment or is an antiferromagnet in 82 of 96, made strong magnets' net moments 14% too large on average, and gave moments to 13 of 22 that have no magnetic order. Its competing phases and elements may have used any of our builds. Put on one zero, their energies agreed within 0.13 meV per atom in nine of ten, but about one magnetic run in fifty ended in another state."}, "notes": ["The moments are spins alone, and a site's is that within a sphere whose radius is about 0.4 of its atom's shortest bond.", "Plain r²SCAN's moments in the antiferromagnetic metals that we tested were about right where the measured ones are large, but 1 to 2 μB too high where those are about 2 μB or less. Plain r²SCAN also gives moments, small or large, to many metals that have no magnetic order."], "caution": "Some of these results are doubtful; see the notes after them.", "values": {"magnetic_order": "antiferromagnetic", "kind_of_order_is_decided_in_this_method": false, "net_moment_μB_per_formula_unit": 0.0, "site_moments_μB": {"V": [0.24, -0.24]}, "list_of_orders": [{"order": "the ground state's order (spins opposed in none of the V–V pairs at 2.43 Å, none at 4.74 Å and all at 4.76 Å)", "energy_meV_per_magnetic_atom": -0.8}, {"order": "parallel spins", "energy_meV_per_magnetic_atom": 0}, {"order": "spins opposed in none of the V–V pairs at 2.43 Å, all at 4.74 Å and half at 4.76 Å", "energy_meV_per_magnetic_atom": 0.2}, {"order": "spins opposed in all of the V–V pairs at 2.43 Å, all at 4.74 Å and none at 4.76 Å", "energy_meV_per_magnetic_atom": 6.7}]}, "structure": {"cell": {"a": 5.854, "b": 11.299, "c": 3.367}, "sites": [["Zr", "4g", 0.1263, 0.1495, 0], ["V", "4g", 0.1293, 0.416, 0], ["B", "4h", 0.0225, 0.6947, 0.5], ["B", "4h", 0.1158, 0.5482, 0.5], ["B", "4h", 0.132, 0.9675, 0.5], ["B", "4h", 0.2095, 0.8129, 0.5]], "relaxed_in": "r²SCAN", "starting_structure": "a calculated one from the Alexandria database"}, "ground_state": {"method": "r²SCAN", "program": "dft", "energy_above_hull_meV_per_atom": 82}, "notes_on_the_results": {"notes": ["By their coarse meshes of k-points, the list's energies can be several meV off.", "Another structure of this formula, one built by analogy with a form of ZrTaB₄, in space group P6/mmm, lies 36 meV per atom below the crystal.", "The magnetic order is undecided, since the lowest states are too close to rank with confidence. The values are for one of them. Spins are parallel out to 4.74 Å, and opposed in all of the V–V pairs at 4.76 Å and in 3/4 at 5.82 Å. The spins form (010) layers 1.9 to 3.8 Å apart, two up and two down. DFT often gives a metal weak moments that the real one lacks, so this one's may not be real.", "This is the lowest state found from 15 collinear starts. The list's distances and energies, per V, are from rougher runs with fewer k-points, on the structure relaxed from parallel spins. With the full k-points, and relaxed only where that promised a gain, this state lies 0.6 meV per V below parallel spins. Relaxing this order promised next to no gain, so its structure is the one to which the parallel start relaxed. The list leaves out further states, from +7.5 up."]}}